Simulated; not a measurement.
{"formula": "Rb2TaNiS4", "space_group": "Fddd", "property": "electric field gradients and quadrupole couplings", "method": {"name": "r²SCAN+rVV10", "program": "our DFT code", "known_error": "In our tests on 74 crystals, none a known magnet or with a U, 83 quadrupole couplings lay typically 10% from the measured ones, but small ones can be far off, and in four salts with nearly degenerate d orbitals Fe's Mössbauer splittings were mostly 1.6 to 3 times too large."}, "notes": ["The gradients are for atoms at rest. Vzz is the tensor's principal value of largest size. A coupling is the size of eQVzz/h, for the isotope's tabulated quadrupole moment Q (Stone, IAEA, INDC(NDS)-0833, 2021).", "Spin–orbit coupling is left out, which can move the gradients at and beside Ta. In our tests it moved some heavy elements' by next to nothing, and Bi's in Bi₂Se₃ by over half.", "The gradient at Ni is less sure than the known error says. In our repeats of gradients over 0.3 × 10²¹ V/m² that passed our other checks, our DFT code's and VASP's sizes differed by over a quarter at 17 of 48 sites of Ni and 12 of 44 of Ir, against 4% of all others.", "The gradients are those of the magnetic state, whose order, uneven filling of the orbitals or slight distortion can give a site a gradient or an asymmetry that the structure's symmetry forbids. Where it makes a site's atoms differ, the largest is given. An NQR line leaves out the hyperfine field of that order, which would split it.", "The remaining notes are on the crystal's structure and ground state.", "r²SCAN's large moments can open a gap in a chalcogenide or pnictide of Fe, Co or Ni that is really a metal, as FeSe is, though a real gap may also be over twice as wide.", "r²SCAN+rVV10 can choose the wrong magnetic order, or give one to a crystal that really has none."], "caution": "The crystal's structure or ground state is in some doubt; see the notes after the results.", "values": {"sites": {"Rb": {"Vzz_1e21_V_per_m2": 1.89, "asymmetry": 0.78, "Vzz_axis": "at 34° to its shortest bond (to S)", "isotope": "87Rb", "quadrupole_coupling_size_MHz": 6.09, "highest_NQR_line_MHz": 3.34}, "Ni": {"Vzz_1e21_V_per_m2": -18.1, "asymmetry": 0.16, "isotope": "61Ni", "quadrupole_coupling_size_MHz": 71.0, "highest_NQR_line_MHz": 35.7}, "Ta": {"Vzz_1e21_V_per_m2": -19.4, "asymmetry": 0.07, "isotope": "181Ta", "quadrupole_coupling_size_MHz": 1485, "highest_NQR_line_MHz": 318}, "S": {"Vzz_1e21_V_per_m2": 4.49, "asymmetry": 0.12, "isotope": "33S", "quadrupole_coupling_size_MHz": 7.54, "highest_NQR_line_MHz": 3.78}}}, "structure": {"origin_choice": 2, "cell": {"a": 5.55, "b": 13.185, "c": 23.783}, "sites": [["Rb", "16g", 0.125, 0.125, 0.4475], ["Ni", "8a", 0.125, 0.125, 0.125], ["Ta", "8b", 0.125, 0.125, 0.625], ["S", "32h", 0.1252, 0.2788, 0.3204]], "relaxed_in": "r²SCAN+rVV10", "starting_structure": "a calculated one from the Alexandria database"}, "ground_state": {"method": "r²SCAN+rVV10", "program": "our DFT code", "energy_above_hull_meV_per_atom": 27, "magnetic_order": "ferromagnetic", "kind_of_order_is_decided_in_this_method": false}, "notes_on_the_results": {"notes": ["The remaining notes are on the crystal's structure and ground state.", "The magnetic order is undecided, since the lowest states are too close to rank with confidence."]}, "run_times": {"this_property": ["Our DFT code, r²SCAN+rVV10 single point with electric field gradients (16 atoms, 120 k-points, spin-polarised): 51 s on 16 vCPUs (Intel Xeon)."]}}